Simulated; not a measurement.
{"formula": "Na3BaSr2Sb3", "space_group": "Amm2", "property": "refractive index and optical absorption", "method": {"name": "r²SCAN+rVV10 by independent particles, moved to HSE06's gap, without excitons, local fields, phonons or spin–orbit coupling", "program": "dft", "known_error": "In our tests on 54 crystals with direct gaps over 1.2 eV, it missed the refractive index measured below the gap by 3% on average, while Abbe numbers were about a quarter too high, and absorption near the edge was often only half the measured."}, "notes": ["If p, d or f levels of Sb form a band edge, spin–orbit coupling mixes them, which can shrink the spread between polarisations.", "The onsets share the error of HSE06's gap. In our tests on 150 semiconductors to which it gave 1 to 4 eV, HSE06 missed the measured gap by 0.3 eV on average, and was up to about 1 eV too narrow in ionic ones.", "The remaining notes are on the crystal's structure and ground state.", "The gap in r²SCAN+rVV10 is typically 20 to 30% too narrow, by our tests.", "With spin–orbit coupling a gap in r²SCAN+rVV10 is usually too narrow, so it needn't be nearer the real one than the gap without."], "caution": "Some of these results are doubtful; see the notes after them.", "structure": {"cell": {"a": 4.913, "b": 14.52, "c": 8.222}, "sites": [["Na", "2a", 0, 0, 0], ["Na", "4d", 0, 0.1205, 0.3606], ["Ba", "2b", 0.5, 0, 0.6646], ["Sr", "4e", 0.5, 0.2083, 0.0353], ["Sb", "2b", 0.5, 0, 0.2338], ["Sb", "4d", 0, 0.1714, 0.7443]], "relaxed_in": "r²SCAN+rVV10", "starting_structure": "a calculated one from the Open Quantum Materials Database"}, "values": {"refractive_index_at_long_wavelengths": 2.86, "electronic_permittivity": 8.16, "refractive_index_at_589_nm": 3.67, "refractive_index_at_589_nm_by_polarisation": {"along a": 3.55, "along b": 3.76, "along c": 3.73}, "birefringence_at_long_wavelengths": 0.003, "birefringence_at_589_nm": 0.204, "abbe_number": null, "onset_of_direct_absorption_at_1_per_μm_eV": 1.68, "onset_above_band_gap_eV": 0.11, "onset_of_direct_absorption_at_10_per_μm_eV": 2.22, "direct_absorption_at_589_nm_per_μm": 6.1, "efficiency_of_an_ideal_solar_cell_0.5_μm_thick_by_direct_absorption_percent": 26.8}, "ground_state": {"method": "r²SCAN+rVV10", "program": "dft", "energy_above_hull_meV_per_atom": 1, "magnetic_order": "none"}, "notes_on_the_results": {"notes": ["Every transition is moved up by 0.21 eV, which makes the least direct gap 1.57 eV, as in HSE06. That is also its band gap.", "The transition across r²SCAN+rVV10's least direct gap, at Γ, is allowed: its Kane energy 2|p|²/m is 1.27 eV, as a mean over polarisations (3.8 along a, 0.00 along b and 0.00 along c).", "Some polarisation reaches 1 per μm at 1.59 eV, and at 2.07 eV all of them do, a spread of 0.48 eV. By axis, it is first reached at 1.59 eV along a, 2.06 eV along b and 2.07 eV along c.", "Up to 9 eV, the mean ε₂, smoothed by 0.1 eV, has a peak of 16 at 3.4 eV.", "Light of 589 nm lies above the direct gap, so the index there is the real part of a complex one, which we haven't tested and which can change fast with the wavelength. The mean index rises by 0.6895 from 656 to 486 nm, for an Abbe number of 3.9, which doesn't count, since the crystal absorbs at or near those wavelengths.", "Sunlight (AM1.5G) offers 26.5 mA/cm² above the band gap of 1.57 eV, of which a film 500 nm thick on a mirror, with no reflection at its front, absorbs 22.9. With only the radiative loss of a perfect absorber with that gap, a film's efficiency would be 26.8%.", "Spin–orbit coupling, which is left out, narrows the least direct gap by 0.15 eV, and may move the onsets by as much. The absorption at 589 nm could then be much stronger."]}, "run_times": {"this_property": ["HSE06 single point with band energies (9 atoms, 48 k-points, bands at 2 k-points): 20 s on 16 vCPUs (AMD EPYC).", "r²SCAN+rVV10 single point with independent-particle optics (9 atoms, 60 k-points, 117 bands, k·p interpolation between the k-points): 76 s on 4 vCPUs (AMD EPYC).", "r²SCAN+rVV10 single point with independent-particle optics (9 atoms, 60 k-points, 1 k-point for the optics, 31 empty bands): 40 s on 4 vCPUs (AMD EPYC).", "Together these used 13 vCPU-minutes."]}}